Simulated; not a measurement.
{"formula": "AgCuSO4", "space_group": "I-4", "property": "dielectric response", "method": {"name": "r²SCAN perturbation theory, at 0 K", "program": "dft"}, "notes": ["In our tests on crystals that have gaps under 1.5 eV and no Pb or Bi, the electronic permittivity was up to 40% off.", "Our six compounds of Cu had electronic permittivities 15 to 38% too high.", "The indices and the reflectance, at normal incidence, hold well below the gap and above the vibrations, and the polarisability is by Clausius and Mossotti's relation. A single permittivity is a mean over directions, and the single index and the reflectance follow from the mean electronic permittivity. The principal indices are listed lowest first, and the birefringence is their spread.", "Tensors have x along a and y in the plane of a and b, and a Born tensor is that of the atom at its site's listed position, with a row for each direction of the field.", "The listed frequencies are harmonic, at Γ and transverse, with each degenerate set given once, and a negative one is imaginary. Stability away from Γ wasn't calculated.", "The remaining notes are on the crystal's structure and ground state.", "r²SCAN binds monovalent Cu in oxides too weakly against divalent Cu and the metal, by about 0.1 eV for each Cu atom in our test against measurement. So it makes Cu₂O unstable against CuO and Cu, though the real one is stable.", "r²SCAN puts Cu's and Ag's filled d levels too high, so such a compound's gap is typically 0.8 to 1.5 eV too narrow, and can close."], "caution": "Some of these results are doubtful; see the notes after them.", "structure": {"cell": {"a": 5.738, "c": 5.666}, "sites": [["Ag", "2a", 0, 0, 0], ["Cu", "2b", 0, 0, 0.5], ["S", "2c", 0, 0.5, 0.25], ["O", "8g", 0.1252, 0.3265, 0.3989]], "relaxed_in": "r²SCAN", "starting_structure": "a calculated one from the Alexandria database"}, "values": {"static_permittivity": null, "electronic_permittivity": 3.54, "ionic_permittivity": null, "refractive_index": 1.88, "principal_refractive_indices": [1.863, 1.863, 1.914], "birefringence": 0.05, "reflectance_below_the_gap": 0.093, "electronic_polarisability_Å3_per_formula_unit": 10.2, "static_permittivity_tensor": null, "electronic_permittivity_tensor": [[3.47, 0, 0], [0, 3.47, 0], [0, 0, 3.66]], "born_charges_e": [{"site": "Ag", "mean": 1.39, "tensor": [[1.5, 0.09, 0], [-0.09, 1.5, 0], [0, 0, 1.15]]}, {"site": "Cu", "mean": 1.2, "tensor": [[1.48, -0.12, 0], [0.12, 1.48, 0], [0, 0, 0.65]]}, {"site": "S", "mean": 3.62, "tensor": [[3.69, 0.09, 0], [-0.09, 3.69, 0], [0, 0, 3.49]]}, {"site": "O", "mean": -1.55, "tensor": [[-1.53, 0.24, -0.54], [0.27, -1.8, 0.57], [-0.39, 0.53, -1.32]]}], "infrared_active_frequencies_cm-1": [-30, 89, 97, 123, 224, 479, 555, 603, 1004, 1049], "permittivity_that_each_adds": null, "other_optical_frequencies_cm-1": [280, 395, 943], "highest_polar_longitudinal_frequency_cm-1": 1119}, "ground_state": {"method": "r²SCAN", "program": "dft", "energy_above_hull_meV_per_atom": 104, "magnetic_order": "none"}, "notes_on_the_results": {"notes": ["The least direct gap is only 0.83 eV in r²SCAN, whose gaps are usually too narrow, so the electronic permittivity and the figures that grow with it may be too large. In our tests r²SCAN's ε∞ was 7% above measurement in GaAs, but 29% in Cu₂O, whose band edge has d states.", "The static permittivity is too unsure to count as a result. A vibration at Γ is imaginary, at 30i cm⁻¹, so in r²SCAN the crystal would distort, unless zero-point motion or heat holds it. The ions' response holds only at a minimum. Moving the atoms along the vibration at 30i cm⁻¹ would lower the space group to C2. From the electrons and the real vibrations alone, the static permittivity would be 7.05 in the plane of a and b and 5.32 along c, with a mean of 6.47. That leaves out a polar vibration that came out imaginary or at zero, so a real crystal's value may be far higher for a field along that vibration's dipole.", "The lowest optical vibration's kinetic energy is 55% Cu, 33% O and 12% S, and the highest one's 56% O and 44% S."], "on_the_method": {"known_error": "In our tests against measurements, in r²SCAN, electronic permittivities under 5, in transition metals' compounds, were typically 10% off (4 crystals)."}}, "run_times": {"this_property": ["r²SCAN DFPT Γ-point phonons, permittivity and Born charges with their ground state (7 atoms, 256 k-points, further k-points of its own for the field's response): 49 s on 16 vCPUs (Intel Xeon)."]}}